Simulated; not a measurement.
{"formula": "ScPSe2S2", "space_group": "P-1", "property": "band gap", "method": {"name": "HSE06, without phonons or spin–orbit coupling, but for the values that name the coupling", "program": "dft", "known_error": "In our tests on 150 semiconductors to which it gave 1 to 4 eV, HSE06 missed the measured gap by 0.3 eV on average, and was up to about 1 eV too narrow in ionic ones."}, "notes": ["HSE06's band edges were sought on its k-mesh, at points where the ground state's bands lie at or near their edges, and where its own levels pointed to a narrower gap. So a place that symmetry doesn't fix is usually taken from those bands, and is only rough.", "Coordinates of k are in the reciprocal axes of the conventional cell."], "caution": "The crystal's structure or ground state is in some doubt; see the notes after the results.", "structure": {"cell": {"a": 6.383, "b": 6.67, "c": 6.83, "alpha": 82.58, "beta": 88.45, "gamma": 81.6}, "sites": [["Sc", "2i", 0.203, 0.198, 0.0677], ["P", "2i", 0.3126, 0.7703, 0.8135], ["Se", "2i", 0.0793, 0.0497, 0.7362], ["Se", "2i", 0.4077, 0.7773, 0.1217], ["S", "2i", 0.1184, 0.5535, 0.793], ["S", "2i", 0.4242, 0.255, 0.3565]], "relaxed_in": "r²SCAN+rVV10", "starting_structure": "a calculated one from the Open Quantum Materials Database"}, "values": {"band_gap_eV": 2.19, "gap_type": "indirect", "valence_top_at": "near k = (−0.27, 0.07, 0.08)", "conduction_bottom_at": "near k = (0.03, 0.02, 0.22)", "least_direct_gap_eV": 2.26, "least_direct_gap_at": "Γ", "band_gap_with_spin_orbit_eV": 2.18}, "ground_state": {"method": "r²SCAN+rVV10", "program": "dft", "energy_above_hull_meV_per_atom": 14, "band_gap_eV": 1.55, "magnetic_order": "none"}, "notes_on_the_results": {"notes": ["The gap with spin–orbit coupling is HSE06's, less the 0.01 eV that the coupling takes from the gap in r²SCAN on this structure.", "The remaining notes are on the crystal's structure and ground state.", "Another structure of this formula, one from OQMD in space group P-1 too but with its atoms arranged differently, lies 9 meV per atom below the crystal."]}, "run_times": {"this_property": ["HSE06 single point with band energies (12 atoms, 36 k-points, bands at 7 k-points): 22 s on 16 vCPUs (AMD EPYC).", "r²SCAN single point (12 atoms, 36 k-points): 12 s on 4 vCPUs (AMD EPYC).", "r²SCAN single point (12 atoms, 150 k-points): 11 s on 16 vCPUs (AMD EPYC).", "r²SCAN single point with band energies, 2 runs (12 atoms, 36 k-points): 8 s (bands at 146 k-points) and 8 s (bands at 53 k-points) on 16 vCPUs (AMD EPYC).", "r²SCAN+SOC single point with band energies (12 atoms, 36 k-points, with a search for the band edges over many further k-points): 15 s on 16 vCPUs (AMD EPYC).", "Together these used 18 vCPU-minutes.", "Of these, the runs added for a study of the band edges with spin–orbit coupling (methods run: r²SCAN, r²SCAN+SOC) used 12 vCPU-minutes.", "A calculation may also rest on runs that weren't added for it."]}}